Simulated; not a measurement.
{"formula": "Pa3As4", "space_group": "I-43d", "property": "Bader charges", "method": {"name": "r²SCAN, with Bader's analysis of the density", "program": "our DFT code", "known_error": "In our tests on over 100 crystals, our DFT code's and VASP's mean charges of an element differed by 0.01 e in the median, and by about 0.3 e at most, in perchlorates, where our DFT code's match a calculation with all the electrons."}, "notes": ["A Bader charge is not an oxidation state: in a salt it's usually smaller, and in an alloy it also counts how the atoms share the space.", "Our own script averages the atoms' charges, and gives any maximum of the density on a bond between two like atoms of a non-metal or metalloid to those atoms.", "Electrons between the atoms, as in an electride, count as an atom's unless the density has a maximum there.", "The values leave out spin–orbit coupling.", "The remaining notes are on the crystal's structure and ground state.", "Few compounds of Pa have been made, so a missing competing phase is likelier than usual.", "A partly filled 5f shell has several states in r²SCAN, and a calculation can end in one that is up to 0.1 eV per atom above the lowest, with another gap and another ranking of the magnetic orders. In our tests, r²SCAN's volumes for metals with moments on uranium, plutonium or americium ran from 6% too small to 15% too large.", "The ground state's moments on protactinium are the spins alone, without the orbital moments that spin–orbit coupling brings. The real moments on protactinium, and their order, may be quite different, and in many such metals they vanish.", "DFT can miss strong correlation in the 5f bands of protactinium, so the real states at the Fermi level may be quite different.", "r²SCAN can give a metal moments that are too large, or that the real one lacks, and can choose the wrong order."], "caution": "The crystal's structure or ground state is in some doubt; see the notes after the results.", "structure": {"cell": {"a": 8.6}, "sites": [["Pa", "12a", 0.375, 0, 0.25], ["As", "16c", 0.0782, 0.0782, 0.0782]], "relaxed_in": "r²SCAN", "starting_structure": "a calculated one from the Materials Project"}, "values": {"mean_charges_e": {"Pa": 1.76, "As": -1.32}, "mean_basin_volumes_Å3": {"Pa": 20.9, "As": 24.1}}, "ground_state": {"method": "r²SCAN", "program": "our DFT code", "energy_above_hull_meV_per_atom": 0, "magnetic_order": "ferromagnetic"}, "notes_on_the_results": {"notes": ["The remaining notes are on the crystal's structure and ground state.", "Spin–orbit coupling takes the ground state's density of states at the Fermi level from 1.31 to 1.59 per eV per atom. So large a change may come from a sharp peak, and is then unreliable."]}, "run_times": {"this_property": ["Our DFT code, r²SCAN single point with Bader charges (14 atoms, 256 k-points, spin-polarised): 4.0 min on 4 vCPUs (AMD EPYC)."]}}